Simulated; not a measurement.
{"formula": "Y8GeSe3S4", "space_group": "R-3m", "property": "band gap", "method": {"name": "HSE06, without phonons or spin–orbit coupling", "program": "dft", "known_error": "In our tests HSE06 closed several narrow gaps, of up to 0.3 eV, and an optical one of 0.75 eV. A zero can also be false where the real crystal has a lower symmetry."}, "notes": ["The calculation keeps the crystal's symmetry, so it could miss a gap that needs orbitals or charges to order, or atoms to pair."], "values": {"band_gap_eV": 0.0}, "structure": {"cell": {"a": 8.01, "c": 19.645}, "sites": [["Y", "6c", 0, 0, 0.2425], ["Y", "18h", 0.1613, 0.8387, 0.0868], ["Ge", "3a", 0, 0, 0], ["Se", "9e", 0.5, 0, 0], ["S", "3b", 0, 0, 0.5], ["S", "9d", 0.5, 0, 0.5]], "relaxed_in": "r²SCAN", "starting_structure": "a calculated one from the Alexandria database"}, "ground_state": {"method": "r²SCAN", "program": "dft", "energy_above_hull_meV_per_atom": 9, "band_gap_eV": 0.0, "magnetic_order": "none"}, "run_times": {"this_property": ["HSE06 single point with band energies (16 atoms, 50 k-points, bands at 9 k-points): 45 s on 16 vCPUs (AMD EPYC)."]}}